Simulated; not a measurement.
{"formula": "RbNbOCl4", "space_group": "C2", "property": "orbital make-up of the electronic states", "method": {"name": "r²SCAN+rVV10, with Löwdin's projections of the states", "program": "our DFT code", "known_error": "In our tests on 61 crystals, our DFT code and VASP agreed within 0.05 eV on a centre and 1 point on a share nine times in ten, but another choice of orbitals often changes a share by 10 to 60% of itself, and typically moves a centre by 0.1 eV, or by 0.3 for an early metal's d and 0.7 for a metal's p."}, "notes": ["Our DFT code projects the states on free atoms' orbitals, made orthogonal by Löwdin's method, and our own script averages over energy, so counts and shares are approximate.", "A shell's centre is the mean energy of the middle 80% of its filled states, over all its element's atoms, and its marks are the means around their 10% and 90% points. Its count includes its share of the bonds, so a formally empty shell has one too.", "What a shell has below the lowest energy that is counted, as in the 2s bands of N, O and F, is left out, so its count can be short.", "Energies are from the valence-band top, and states are counted down to −12 eV, or −17 for Rb 4p. A shell may have gaps between its marks, so its centre is a mean and needn't be a level. Weight in a distant band can pull a mark far out, and the centre too.", "The shares of the highest filled and the lowest empty state are means over any states that are degenerate with them. Those within 0.3 eV can differ, since a flatter band nearby can outweigh that state.", "The rest of the states lies in shells that aren't named, such as most elements' outer s, or in no orbital, as between the atoms. Most metals' empty p shells aren't projected on, so their neighbours' counts and shares take in part of that weight.", "These states are calculated without spin–orbit coupling, which would split Rb 4p.", "The remaining notes are on the crystal's structure and ground state.", "The gap of a halide in r²SCAN+rVV10 is typically 25 to 35% too narrow, by our tests."], "caution": "The crystal's structure or ground state is in some doubt; see the notes after the results.", "structure": {"cell": {"a": 12.056, "b": 4.034, "c": 7.468, "beta": 109.17}, "sites": [["Rb", "2a", 0, 0, 0], ["Nb", "2b", 0, 0.5659, 0.5], ["O", "2b", 0, 1.0005, 0.5], ["Cl", "4c", 0.1424, 0.493, 0.3449], ["Cl", "4c", 0.1508, 0.4944, 0.802]], "relaxed_in": "r²SCAN+rVV10", "starting_structure": "a calculated one, made by putting other elements into a structure from the Materials Project or the Crystallography Open Database and relaxing it with the learned potential PET-OMat"}, "values": {"filled_shells": {"Rb 4p": {"electrons_per_atom": 6.0, "centre_eV": -8.37, "lower_mark_eV": -8.5, "upper_mark_eV": -8.3}, "Nb 4d": {"electrons_per_atom": 2.8, "centre_eV": -2.87, "lower_mark_eV": -4.0, "upper_mark_eV": -1.7}, "O 2p": {"electrons_per_atom": 4.6, "centre_eV": -2.56, "lower_mark_eV": -4.3, "upper_mark_eV": -0.5}, "Cl 3p": {"electrons_per_atom": 5.4, "centre_eV": -1.24, "lower_mark_eV": -2.9, "upper_mark_eV": -0.2}}, "shares_within_0.3_eV_of_the_valence_band_top_percent": {"Cl 3p": 95, "O 2p": 4, "the rest": 1}, "shares_within_0.3_eV_of_the_conduction_band_bottom_percent": {"Nb 4d": 71, "Cl 3p": 24, "the rest": 5}, "shares_of_the_highest_filled_state_percent": {"Cl 3p": 87, "O 2p": 12, "the rest": 1}, "shares_of_the_lowest_empty_state_percent": {"Nb 4d": 71, "Cl 3p": 18, "the rest": 11}}, "ground_state": {"method": "r²SCAN+rVV10", "program": "our DFT code", "energy_above_hull_meV_per_atom": 2, "magnetic_order": "none"}, "notes_on_the_results": {"notes": ["The highest energy at which Rb 4p holds most of the states is −8.25 eV, and the next band begins 3.15 eV above that.", "The remaining notes are on the crystal's structure and ground state.", "The crystal's strongest bonds, judged by their lengths, formed layers before its relaxation, and now form a three-dimensional network."]}, "run_times": {"this_property": ["Our DFT code, r²SCAN+rVV10 single point with density of states (7 atoms, 196 k-points, 1,800-point k-mesh for the density of states): 26 s on 16 vCPUs (AMD EPYC)."]}}